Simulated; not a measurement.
{"formula": "BiHgOS", "space_group": "C2", "property": "refractive index and optical absorption", "method": {"name": "r²SCAN by independent particles, moved to HSE06's gap, without excitons, local fields, phonons or spin–orbit coupling", "program": "dft", "known_error": "In our tests on 54 crystals with direct gaps over 1.2 eV, it missed the refractive index measured below the gap by 3% on average, while Abbe numbers were about a quarter too high, and absorption near the edge was often only half the measured."}, "notes": ["If p, d or f levels of Bi and Hg form a band edge, spin–orbit coupling mixes them, which can brighten a weak or forbidden transition, though not one that parity forbids, and can shrink the spread between polarisations.", "The onsets share the error of HSE06's gap. In our tests on 56 compounds of Tl, Pb or Bi, HSE06 without spin–orbit coupling missed the measured gap by 0.5 eV on average, and was usually too wide.", "Coordinates of k are in the reciprocal axes of the conventional cell.", "The remaining notes are on the crystal's structure and ground state.", "Without spin–orbit coupling, the gap in r²SCAN of a compound of Pb, Bi or Po can be far wider than the real one, as it is in PbTe and Bi₂Te₃.", "With spin–orbit coupling a gap in r²SCAN is usually too narrow, so it needn't be nearer the real one than the gap without."], "caution": "Some of these results are doubtful; see the notes after them.", "values": {"refractive_index_at_long_wavelengths": 2.88, "electronic_permittivity": 8.3, "refractive_index_at_589_nm": 3.23, "refractive_index_at_589_nm_by_polarisation": {"at 44° from a": 2.95, "along b": 3.11, "at 34° from c": 3.59}, "birefringence_at_long_wavelengths": 0.496, "birefringence_at_589_nm": 0.64, "abbe_number": null, "onset_of_direct_absorption_at_1_per_μm_eV": 2.53, "onset_above_band_gap_eV": 0.05, "onset_of_direct_absorption_at_10_per_μm_eV": 3.06, "direct_absorption_at_589_nm_per_μm": 0, "efficiency_of_an_ideal_solar_cell_0.5_μm_thick_by_direct_absorption_percent": 11.5}, "structure": {"cell": {"a": 5.518, "b": 5.494, "c": 11.552, "beta": 99.07}, "sites": [["Bi", "4c", 0.202, 0, 0.889], ["Hg", "4c", 0.1162, 0.1003, 0.4102], ["O", "2a", 0, 0.2628, 0], ["O", "2a", 0, 0.7637, 0], ["S", "4c", 0.174, 0.5279, 0.7531]], "relaxed_in": "r²SCAN", "starting_structure": "a calculated one from the Open Quantum Materials Database"}, "ground_state": {"method": "r²SCAN", "program": "dft", "energy_above_hull_meV_per_atom": 11, "magnetic_order": "none"}, "notes_on_the_results": {"notes": ["Every transition is moved up by 0.40 eV, which makes the least direct gap 2.53 eV, as in HSE06. The band gap in HSE06 is 2.48 eV, and without phonons nothing is absorbed between the two.", "The transition across r²SCAN's least direct gap, at the zone-boundary point k = (0.5, 0.5, −0.5), is weak: its Kane energy 2|p|²/m is 0.95 eV, as a mean over polarisations. The first transition at that point whose mean Kane energy is 1 eV or more lies 1.10 eV higher.", "Some polarisation reaches 1 per μm at 2.53 eV, and at 2.83 eV all of them do, a spread of 0.30 eV. The first polarisation lies along b and the last at 8° from c, 90° apart.", "Up to 10 eV, the mean ε₂, smoothed by 0.1 eV, has a peak of 17 at 3.8 eV.", "The mean index rises by 0.4919 from 656 to 486 nm, for an Abbe number of 4.5, which doesn't count, since the crystal absorbs at or near those wavelengths.", "Sunlight (AM1.5G) offers 6.4 mA/cm² above the band gap of 2.48 eV, of which a film 500 nm thick on a mirror, with no reflection at its front, absorbs 5.7 by direct transitions. With only the radiative loss of a perfect absorber with that gap, a film's efficiency would be 11.5%.", "Spin–orbit coupling, which is left out, narrows the least direct gap by 0.07 eV, and may move the onsets by as much."]}, "run_times": {"this_property": ["HSE06 single point with band energies (8 atoms, 75 k-points, bands at 7 k-points): 34 s on 16 vCPUs (Intel Xeon).", "r²SCAN single point with independent-particle optics (8 atoms, 98 k-points, 81 bands, k·p interpolation between the k-points): 55 s on 4 vCPUs (Intel Xeon).", "r²SCAN single point with independent-particle optics (8 atoms, 98 k-points, 1 k-point for the optics, 14 empty bands): 21 s on 4 vCPUs (Intel Xeon).", "Together these used 14 vCPU-minutes."]}}